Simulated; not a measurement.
{"film": "amorphous In–Ga–Zn oxide (In:Ga:Zn = 4:1:1)", "defect": "one H in an oxygen vacancy", "method": "Plane-wave PAW DFT in VASP 6.6.1, with the potentials In_d, Ga_d_GW, Zn, O and H, at 450 eV, in a periodic amorphous cell of about 72 metal atoms, made self-consistent at the one k-point (¼, ¼, ¼). Each run begins with a rough one in PBEsol, which in a charged cell gives a BRMIX warning, as it starts from neutral atoms. Every run is a single point at a structure that r²SCAN relaxed in our DFT code, in a cell that a learned potential had quenched. A defect's structure is a minimum from a search about one site. It needn't be the lowest there, nor its charge the stable one. The cell has one defect for about 100 O, and a uniform background cancels any charge. Its O are matched to the perfect film's by the least movement, which also names any vacant site, and a distance from the defect is from the nearest of that site and its H. r²SCAN and LAK are meta-GGAs, and HSE06 is a screened hybrid. A shift is a core electron's binding energy, as XPS sees it, less its element's mean in the perfect cell. An initial-state shift has no hole, and is that of the depth of r²SCAN's 1s level, for the metals too. A shift with the hole comes from the cost in total energy of taking an electron from one atom's O 1s, In 3d, Ga 2p or Zn 2p shell and out of the cell, while the valence electrons relax, without spin, and the atoms and the other core electrons are held. That cost less the 1s level's depth is set against its mean over eight O, or two atoms of that metal, drawn at random from the perfect cell, and the difference is added to the initial-state shift. A defect's cell is aligned with the perfect one on the levels of the half of the atoms that lie furthest from the defect. The atoms described are any hydroxyl's O, the nearest metal to any H on metal and, where electrons are trapped, the nearby metal or pair of metals whose spheres gain most s electrons in r²SCAN. Beside an H, those must also match the metals that hold the electrons in our DFT code. If that leaves no O or no metal, the most changed one is added, which is that within 4 Å whose 1s level the defect moves most, up or down. In, Ga and Zn count as bonded to O within 2.65, 2.35 and 2.5 Å, and to H within 2.45, 2.2 and 2.25, and H to O within 1.3.", "film's_making": "The film is modelled by 7 cubic, periodic and stoichiometric cells of 174 atoms, with no surface and no hydrogen of their own. A learned potential cooled each from a melt, at 10 K/ps from 1,900 to 700 K, at no pressure. 1 more of this film's cells was dropped for beginning to crystallise. r²SCAN relaxed the cells to zero pressure, though a cube keeps a shear stress of about 1 GPa, and aged them: it put a vacancy (neutral, and +2) or a proton at each O, or a hydride beside each metal atom, relaxed, undid that and relaxed again, and kept any form that was over 0.04 eV lower with no O–O or metal–metal bond. A wider search can still find lower ones. A sputtered or ALD film isn't made so, and its structure may differ.", "known_errors": "An initial-state shift can have the wrong sign beside a defect: in our first 450 or so defects, r²SCAN's hole added 0.4 to 1.0 eV at a hydroxyl, and took 0.3 to 1.0 eV from a metal with trapped electrons, 0.2 ± 0.1 from a hydride's metal and 0.1 ± 0.2 from an O beside a vacancy. Beside a charged defect that was alone, with no free carriers, the shifts would be roughly 0.2 eV higher for each positive charge and lower for each negative one, which can be 100% of them, and that isn't added. The few drawn atoms leave the zero of the shifts with a hole unsure by about 0.04 eV, or 8% of a shift of 0.5 eV. In five defects' cells, a cutoff of 600 eV or four k-points moved r²SCAN's shifts by at most 0.01 eV, or 2% of their mean size. Between gases, such shifts were within about 5% of those of PySCF with all electrons, though each metal had only two or three gases. No larger cell was tried, and no second code has repeated a film.", "lab_check": "Against hydroxyls' measured O 1s shifts in eight crystalline hydroxides and oxyhydroxides, r²SCAN's were 14% (0.16 eV) off on average, mostly too small, which passes our bar of 25%. LAK's and HSE06's were 12% off. In amorphous InGaZnO₄, ZnGa₂O₄ and ZnAl₂O₄, seven separations of O 1s from a metal's line, less the same in that metal's own oxide, were 92% (0.23 eV) off in r²SCAN, which misses that bar, though the sources themselves scatter by 0.1 to 0.3 eV. The shifts of metal–metal bonds in GaSe and InSe had the right sign and were 33% too small, but are too few for a test. No shift at a vacancy or a hydride was checked.", "series": "XPS shifts: single H atoms in oxygen vacancies in amorphous In–Ga–Zn oxide (In:Ga:Zn = 4:1:1)", "cell": {"name": "cell 7, site 164", "atoms_with_no_defect": "In48 Ga12 Zn12 O102", "side_Å": 13.24, "film's_density_g/cm³": 6.37}, "charge": "−1", "hydrogen_is": "H on metal", "metals_about_the_vacant_site_in_the_perfect_film": "In2GaZn", "atoms_within_4_Å_of_the_defect_or_described_below,_by_their_numbers_in_this_cell,_xyz_in_Å": "the vacant site: 0.08 -0.47 0.74; H 173: 0.00 0.00 0.00; O 78: 0.30 -1.57 2.10; In 8: 1.09 1.39 -0.14; Zn 60: -0.04 0.27 2.62; In 37: -1.77 -1.57 0.87; O 148: -1.98 0.39 1.82; Ga 58: 2.13 -1.68 1.59; O 97: 2.79 -0.14 0.58; O 92: -0.92 2.57 -0.19; O 89: -0.94 -2.52 -0.78; O 160: 1.10 1.67 2.37; Ga 50: -2.34 1.69 0.51; O 144: 1.41 1.44 -2.26; O 153: -2.96 0.53 -0.80; O 147: 2.21 -2.75 0.00; O 111: -0.97 -0.43 -3.10; O 127: 1.63 -1.33 -2.58; Ga 55: 0.79 0.12 -3.35; Zn 69: 0.62 -3.69 -0.55; Ga 49: -1.45 -2.09 -2.47; Zn 64: -2.30 0.80 -2.64; O 128: -1.04 -0.35 4.23; O 103: -1.94 -3.09 2.36; In 28: 3.27 -1.14 -1.32; O 131: 1.83 3.27 0.18; In 13: -0.64 -2.45 3.95; In 36: 3.54 -1.78 4.04", "about_this_form": ["In r²SCAN this form's highest filled level lies over the conduction edge or within 0.3 eV of it, so in a larger cell the band may take its electrons.", "The perfect film here is a lower form of the cell, to which the search for this defect led, though the drawn atoms are the first form's.", "Its H is bonded as at charge +1, and metals nearby trap the two further electrons. Except in Ga-rich films with no In, such forms nearly always lie over their site's form at +1 in HSE06, even with the Fermi level at the conduction edge."], "atoms": [{"line": "O 1s of atom 148", "is": "the most changed O within 4 Å", "neighbours_(and_how_many_O_each_metal_has)": "Ga at 1.89 Å (4 O), Ga at 1.97 Å (4 O), Zn at 2.10 Å (4 O), In at 2.19 Å (5 O)", "from_the_defect_Å": 2.48, "in_the_perfect_film": "Ga at 1.86 Å (4 O), Ga at 1.95 Å (4 O), Zn at 2.05 Å (4 O), In at 2.26 Å (6 O)", "moved_from_there_Å": 0.22, "initial-state_shift_in_r²SCAN_eV": 0.86, "of_which_the_change_from_the_perfect_film_eV": 0.34, "shift_with_the_hole_eV": {"r²SCAN": 1.03, "LAK": 1.03, "HSE06": 1.06}}, {"line": "In 3d of atom 8", "is": "the nearest metal to an H on metal", "neighbours": "O at 2.05, 2.15, 2.33, 2.40 and 2.52 Å; H at 1.77 Å; nearest metal Zn at 3.18 Å", "from_the_defect_Å": 1.77, "in_the_perfect_film": "O at 2.06, 2.13, 2.24, 2.28, 2.28 and 2.42 Å; nearest metal Zn at 3.07 Å", "moved_from_there_Å": 0.1, "initial-state_shift_in_r²SCAN_eV": -0.08, "of_which_the_change_from_the_perfect_film_eV": -0.21, "shift_with_the_hole_eV": {"r²SCAN": -0.23, "LAK": -0.28, "HSE06": -0.27}}, {"line": "In 3d of atom 36", "is": "a metal with a share of the trapped electrons", "neighbours": "O at 2.20, 2.21, 2.23 and 2.34 Å; nearest metal Ga at 2.82 Å", "from_the_defect_Å": 4.95, "in_the_perfect_film": "O at 2.09, 2.15, 2.16, 2.25 and 2.28 Å; nearest metal Zn at 3.05 Å", "moved_from_there_Å": 0.2, "s_electrons_gained_in_r²SCAN": 0.09, "initial-state_shift_in_r²SCAN_eV": 0.22, "of_which_the_change_from_the_perfect_film_eV": 0.05, "shift_with_the_hole_eV": {"r²SCAN": -0.28, "LAK": -0.31, "HSE06": -0.33}}, {"line": "Ga 2p of atom 58", "is": "a metal with a share of the trapped electrons", "neighbours": "O at 1.91, 1.92 and 1.95 Å; nearest metal In at 2.82 Å", "from_the_defect_Å": 2.52, "in_the_perfect_film": "O at 1.82, 1.85, 1.88 and 1.90 Å; nearest metal Zn at 3.02 Å", "moved_from_there_Å": 0.72, "s_electrons_gained_in_r²SCAN": 0.09, "initial-state_shift_in_r²SCAN_eV": 0.03, "of_which_the_change_from_the_perfect_film_eV": 0.1, "shift_with_the_hole_eV": {"r²SCAN": -0.59, "LAK": -0.61, "HSE06": -0.63}}], "other_atoms_within_4_Å": {"columns": "the atom (and its neighbours), its distance from the defect in Å, its initial-state shift in r²SCAN, and the change in that from the perfect film, in eV", "rows": ["O 78 (In2GaZn, was In2Ga) 1.76 0.19 0.12", "Zn 60 (4 O) 2.02 0.30 -0.20", "In 37 (5 O, was 6 O) 2.16 0.35 0.30", "O 97 (In3Ga) 2.73 -0.03 -0.30", "O 92 (In2Ga) 2.74 -0.22 -0.33", "O 89 (InGaZn) 2.75 0.08 0.22", "O 160 (In3Zn) 2.87 -0.26 -0.09", "Ga 50 (4 O) 2.94 -0.07 -0.10", "O 144 (InGaZn) 3.03 -0.34 -0.19", "O 153 (InGaZn, was In2GaZn) 3.11 0.22 -0.33", "O 147 (InGaZn2) 3.20 -0.02 -0.15", "O 111 (Ga2Zn) 3.28 0.31 -0.03", "O 127 (InGaZn) 3.33 -0.21 -0.02", "Ga 55 (4 O) 3.45 -0.25 -0.06", "Zn 69 (4 O) 3.51 -0.32 -0.01", "Ga 49 (4 O) 3.55 -0.06 0.08", "Zn 64 (4 O) 3.59 0.13 -0.10", "O 128 (In2GaZn) 3.66 0.47 -0.17", "O 103 (In2Ga) 3.68 -0.26 -0.18", "In 28 (6 O) 3.71 -0.16 0.00", "O 131 (In3) 3.76 -0.51 0.00", "In 13 (6 O) 3.83 0.51 0.00"]}, "initial-state_shifts_in_r²SCAN_of_the_cell's_101_O": {"mean_change_from_the_perfect_film_of_the_14_within_4_Å_eV": -0.08, "greatest_eV": {"here": 0.91, "at_the_same_sites_in_the_perfect_film": 0.87}, "number_over_+0.8_eV": {"here": 3, "at_the_same_sites_in_the_perfect_film": 2}}, "rough_addition_to_the_shifts_beside_the_defect_if_it_were_alone,_with_no_background_or_free_carriers,_as_a_point_charge_in_the_film's_calculated_static_permittivity_eV": -0.18, "mean_seconds_for_one_hole_on_16_vCPUs,_with_the_last_two_starting_from_r²SCAN's_orbitals": {"the start in PBEsol": 282, "r²SCAN": 394, "LAK": 497, "HSE06": 2868}, "run_times": ["r²SCAN ground state, with core levels and field gradients, in VASP, 2 runs (174 atoms): 642 to 687 s each on 16 vCPUs (AMD EPYC).", "single points with a core hole in r²SCAN, then LAK, then HSE06, in VASP, 4 runs (174 atoms): 3,143 to 5,011 s each on 16 vCPUs (AMD EPYC, Intel Xeon).", "LAK ground state, with core levels and field gradients, in VASP (174 atoms): 974 s on 16 vCPUs (AMD EPYC).", "HSE06 ground state, with core levels and field gradients, in VASP (174 atoms): 2,718 s on 16 vCPUs (Intel Xeon)."]}